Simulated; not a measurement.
{"formula": "La2RhPt", "space_group": "Amm2", "property": "orbital make-up of the electronic states", "method": {"name": "r²SCAN, with Löwdin's projections of the states", "program": "our DFT code", "known_error": "In our tests on 61 crystals, our DFT code and VASP agreed within 0.05 eV on a centre and 1 point on a share nine times in ten, but another choice of orbitals often changes a share by 10 to 60% of itself, and typically moves a centre by 0.1 eV, or by 0.3 for an early metal's d and 0.7 for a metal's p."}, "notes": ["Our DFT code projects the states on free atoms' orbitals, made orthogonal by Löwdin's method, and our own script averages over energy, so counts and shares are approximate.", "A shell's centre is the mean energy of the middle 80% of its filled states, over all its element's atoms, and its marks are the means around their 10% and 90% points. Its count includes its share of the bonds, so a formally empty shell has one too.", "Energies are from the Fermi level, and states are counted down to −12 eV, or −17 for La 5d. A shell may have gaps between its marks, so its centre is a mean and needn't be a level. Weight in a distant band can pull a mark far out, and the centre too.", "Densities of states are of both spins, and are converged to about 5%, except beside narrow peaks and in dips. Those at the Fermi level are averaged over about 0.1 eV, so beside a steep edge they take in its tail.", "The rest of the states lies in shells that aren't named, such as most elements' outer s, or in no orbital, as between the atoms. Most metals' empty p shells aren't projected on, so their neighbours' counts and shares take in part of that weight.", "The d shell of La is wide enough to take in part of the neighbours' states, so its weight in the filled states and at the Fermi level can be too high.", "The f shell of La is empty in the free atom, so its count is mixed in from other states, and its weight in the filled states and at the Fermi level depends much on the projection.", "These states are calculated without spin–orbit coupling, which would split Pt 5d."], "structure": {"cell": {"a": 4.38, "b": 4.005, "c": 11.137}, "sites": [["La", "2a", 0, 0, 0], ["La", "2b", 0.5, 0, 0.2761], ["Rh", "2a", 0, 0, 0.7382], ["Pt", "2b", 0.5, 0, 0.5546]], "relaxed_in": "r²SCAN", "starting_structure": "a calculated one from the Alexandria database"}, "values": {"filled_shells": {"La 5d": {"electrons_per_atom": 2.1, "centre_eV": -2.53, "lower_mark_eV": -4.4, "upper_mark_eV": -0.5}, "La 4f": {"electrons_per_atom": 0.2, "centre_eV": -2.19, "lower_mark_eV": -3.8, "upper_mark_eV": -0.6}, "Rh 4d": {"electrons_per_atom": 8.4, "centre_eV": -2.16, "lower_mark_eV": -3.5, "upper_mark_eV": -1.4}, "Pt 5d": {"electrons_per_atom": 8.9, "centre_eV": -3.52, "lower_mark_eV": -4.1, "upper_mark_eV": -2.2}}, "states_at_the_fermi_level_per_eV_per_atom": 0.51, "mean_states_per_eV_per_atom_in_ranges_from_the_fermi_level": {"−1.5 to 0 eV": 0.5, "−0.3 to 0 eV": 0.44, "0 to 0.3 eV": 0.64, "0 to 1.5 eV": 0.81}, "shares_at_the_fermi_level_percent": {"La 5d": 61, "Rh 4d": 8, "La 4f": 5, "Pt 5d": 4, "the rest": 22}, "states_at_the_fermi_level_per_eV_per_atom_of_its_element": {"La 5d": 0.62, "La 4f": 0.055, "Rh 4d": 0.15, "Pt 5d": 0.085}}, "ground_state": {"method": "r²SCAN", "program": "our DFT code", "energy_above_hull_meV_per_atom": 7, "magnetic_order": "none"}, "notes_on_the_results": {"notes": ["Within 1.5 eV of the Fermi level the density of states, per eV and atom and averaged over about 0.1 eV, is highest (1.28) at the upper end of that range. Within 1.5 eV of the Fermi level it is lowest (0.16) at −0.70 eV."]}, "run_times": {"this_property": ["Our DFT code, r²SCAN single point with density of states (4 atoms, 800 k-points, 4,335-point k-mesh for the density of states): 33 s on 16 vCPUs (AMD EPYC)."]}}